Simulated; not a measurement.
{"formula": "Y2Ag5Zn5", "space_group": "Pmmm", "property": "orbital make-up of the electronic states", "method": {"name": "r²SCAN, with Löwdin's projections of the states", "program": "our DFT code", "known_error": "In our tests on 61 crystals, our DFT code and VASP agreed within 0.05 eV on a centre and 1 point on a share nine times in ten, but another choice of orbitals often changes a share by 10 to 60% of itself, and typically moves a centre by 0.1 eV, or by 0.3 for an early metal's d and 0.7 for a metal's p."}, "notes": ["Our DFT code projects the states on free atoms' orbitals, made orthogonal by Löwdin's method, and our own script averages over energy, so counts and shares are approximate.", "A shell's centre is the mean energy of the middle 80% of its filled states, over all its element's atoms, and its marks are the means around their 10% and 90% points. Its count includes its share of the bonds, so a formally empty shell has one too.", "In our tests against measurement (in arXiv:1505.05245 and arXiv:2007.11150), r²SCAN put the d states of Zn and Cd 1.6 to 3.2 eV too high.", "Energies are from the Fermi level, and states are counted down to −12 eV, or −17 for Y 4d and Zn 3d. A shell may have gaps between its marks, so its centre is a mean and needn't be a level. Weight in a distant band can pull a mark far out, and the centre too.", "Densities of states are of both spins, and are converged to about 5%, except beside narrow peaks and in dips. Those at the Fermi level are averaged over about 0.1 eV, so beside a steep edge they take in its tail.", "The d shell of Y is wide enough to take in part of the neighbours' states, so its weight in the filled states and at the Fermi level can be too high."], "caution": "Some of these results are doubtful; see the notes after them.", "structure": {"cell": {"a": 4.479, "b": 5.247, "c": 9.335}, "sites": [["Y", "1a", 0, 0, 0], ["Y", "1g", 0, 0.5, 0.5], ["Ag", "1d", 0.5, 0, 0.5], ["Ag", "2q", 0, 0, 0.3235], ["Ag", "2r", 0, 0.5, 0.166], ["Zn", "1f", 0.5, 0.5, 0], ["Zn", "4v", 0.5, 0.2502, 0.2456]], "relaxed_in": "r²SCAN", "starting_structure": "a calculated one from the Alexandria database"}, "values": {"filled_shells": {"Y 4d": {"electrons_per_atom": 2.4, "centre_eV": -2.06, "lower_mark_eV": -6.3, "upper_mark_eV": -0.2}, "Ag 4d": {"electrons_per_atom": 9.8, "centre_eV": -5.34, "lower_mark_eV": -6.5, "upper_mark_eV": -4.3}, "Zn 3d": {"electrons_per_atom": 10.0, "centre_eV": -7.52, "lower_mark_eV": -8.0, "upper_mark_eV": -6.8}}, "states_at_the_fermi_level_per_eV_per_atom": 0.46, "mean_states_per_eV_per_atom_in_ranges_from_the_fermi_level": {"−1.5 to 0 eV": 0.4, "−0.3 to 0 eV": 0.51, "0 to 0.3 eV": 0.45, "0 to 1.5 eV": 0.36}, "shares_at_the_fermi_level_percent": {"Y 4d": 45, "Ag 4d": 4, "Zn 3d": 1, "the rest": 50}, "states_at_the_fermi_level_per_eV_per_atom_of_its_element": {"Y 4d": 1.24, "Ag 4d": 0.049, "Zn 3d": 0.007}}, "ground_state": {"method": "r²SCAN", "program": "our DFT code", "energy_above_hull_meV_per_atom": 27, "magnetic_order": "none"}, "notes_on_the_results": {"notes": ["Within 1.5 eV of the Fermi level the density of states, per eV and atom and averaged over about 0.1 eV, is highest (0.54) at −0.25 eV. It stays above half of that from −2.08 to +1.48 eV, which reaches beyond those 1.5 eV. Within 1.5 eV of the Fermi level it is lowest (0.25) at the upper end of that range.", "The rest of the states lies in shells that aren't named, such as most elements' outer s, or in no orbital, as between the atoms. At the Fermi level it is so large that the named shells are a poor description. Most metals' empty p shells aren't projected on, so their neighbours' counts and shares take in part of that weight."]}, "run_times": {"this_property": ["Our DFT code, r²SCAN single point with density of states (12 atoms, 224 k-points, 1,365-point k-mesh for the density of states): 35 s on 16 vCPUs (AMD EPYC)."]}}